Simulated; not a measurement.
{"material": "TiN(001) on ReB₂(10−10) (rhenium diboride structure)", "family": "metal films on borides", "design": {"metal": "TiN(001)", "substrate": "ReB2(10-10)"}, "interface": "TiN(001) on ReB₂(10−10) (rhenium diboride structure)", "metal_structure": "rock salt", "model": "A clean film on a clean face, at 0 K. It is strained to a common cell with at least six of its atoms to a layer, and never to a smaller one or a multiple of that, even where the two lattices match, so it usually meets the face at many different sites. The work of adhesion is the work to part them, or twice the metal's surface energy if that is less. The contact angle follows from it by the Young–Dupré equation.", "method": "r²SCAN+rVV10 with PAW at 450 eV, in the DFT code. The learned potential PET-MAD searched for the face's reconstruction and the film's placing, and DFT relaxed the lowest that it found, with the ceramic's lower half held and the film's outer layers rigid. There is no dipole correction. Each material's crystal and surface energy, and an insulator's band edges, were calculated once beforehand, and aren't among this design's timed runs.", "check_against_measurements": {"summary": "The work of adhesion was compared with published wetting, mostly read at second hand (Samsonov 1973, Passerone 2006 and 2007, and others). Nearly all is of liquid drops, whose works were divided by 0.78, the median ratio of the liquids' measured tensions to the calculated surface energies. On 18 pairs, changes were 1.21 J/m² off, against 1.36 for predicting none. All 18 were calculated to wet fully, though 13 were measured at over 90°, perhaps on oxidised faces. Each value is then twice the metal's surface energy, whatever the substrate. With one disputed pair, Cu on TiB₂, the method is no better than predicting no change. The height is unchecked. Those pairs are all on TiB₂, ZrB₂ and HfB₂, so the other borides are unchecked, as are films of Sb, Bi and compounds.", "properties": {"work of adhesion": {"bar": "missed, with an error in a change of 1.21 J/m² where at most 0.45 was allowed, and 55% of signs right where 80% were needed", "least_change_taken_as_resolved": "1.3 J/m²"}}}, "warnings": ["The film is perfectly ordered, and none of its elements is let gather at a face. Its contact angle is only formal."], "work_of_adhesion_J_per_m2": 2.46, "work_to_part_J_per_m2": 2.46, "work_to_part_before_sides_relax_J_per_m2": 3.95, "work_to_part_by_PET_MAD_J_per_m2": 1.53, "given_back_as_sides_relax_J_per_m2": {"film": 1.29, "ceramic": 0.21}, "contact_angle_degrees": 68, "metal_surface_energy_J_per_m2": 1.78, "ceramic_surface_energy_mean_of_both_faces_J_per_m2": 3.74, "first_layer_above_highest_ceramic_atom_angstrom": 2.18, "first_layer_to_nearest_ceramic_atom": {"N–Re": {"least_angstrom": 2.24, "mean_angstrom": 3.08, "film_atoms": 12, "film_atoms_near_the_least": 2, "near_means_within_angstrom": 0.35}, "N–B": {"least_angstrom": 2.56, "mean_angstrom": 2.82, "film_atoms": 12, "film_atoms_near_the_least": 10, "near_means_within_angstrom": 0.35}, "Ti–Re": {"least_angstrom": 2.57, "mean_angstrom": 2.9, "film_atoms": 12, "film_atoms_near_the_least": 8, "near_means_within_angstrom": 0.35}, "Ti–B": {"least_angstrom": 2.33, "mean_angstrom": 2.6, "film_atoms": 12, "film_atoms_near_the_least": 8, "near_means_within_angstrom": 0.35}}, "in_the_top_angstrom_of_a_cell_of_the_bare_face": "2 Re and 4 B", "area_angstrom2": 108.0, "film_principal_strains": [0.0592, -0.0479], "angle_as_laid_between_film_shortest_in_plane_bond_and_face_shortest_repeat_degrees": 8.6, "k_mesh": [3, 2, 1], "crystals": ["ReB₂ is indexed in P63/mmc, with a = 2.897 Å, c = 7.457 Å, as DFT relaxed it. It started from the Crystallography Open Database's entry 2310090, which PET-MAD relaxed first."], "structure_relaxed_by_PET_MAD": {"cell_angstrom": [[-5.794, 7.457, 0.0], [-8.692, -7.457, 0.0], [0.0, 0.0, 27.923]], "elements": ["Re", "Re", "Re", "Re", "Re", "B", "B", "B", "B", "B", "B", "B", "B", "B", "B", "Re", "Re", "Re", "Re", "Re", "B", "B", "B", "B", "B", "B", "B", "B", "B", "B", "Re", "Re", "Re", "Re", "Re", "B", "B", "B", "B", "B", "B", "B", "B", "B", "B", "Re", "Re", "Re", "Re", "Re", "B", "B", "B", "B", "B", "B", "B", "B", "B", "B", "Re", "Re", "Re", "Re", "Re", "B", "B", "B", "B", "B", "B", "B", "B", "B", "B", "Re", "Re", "Re", "Re", "Re", "B", "B", "B", "B", "B", "B", "B", "B", "B", "B", "Re", "Re", "Re", "Re", "Re", "B", "B", "B", "B", "B", "B", "B", "B", "B", "B", "Re", "Re", "Re", "Re", "Re", "B", "B", "B", "B", "B", "B", "B", "B", "B", "B", "Ti", "Ti", "Ti", "Ti", "Ti", "Ti", "Ti", "Ti", "Ti", "Ti", "Ti", "Ti", "N", "N", "N", "N", "N", "N", "N", "N", "N", "N", "N", "N", "Ti", "Ti", "Ti", "Ti", "Ti", "Ti", "Ti", "Ti", "Ti", "Ti", "Ti", "Ti", "N", "N", "N", "N", "N", "N", "N", "N", "N", "N", "N", "N", "Ti", "Ti", "Ti", "Ti", "Ti", "Ti", "Ti", "Ti", "Ti", "Ti", "Ti", "Ti", "N", "N", "N", "N", "N", "N", "N", "N", "N", "N", "N", "N", "Ti", "Ti", "Ti", "Ti", "Ti", "Ti", "Ti", "Ti", "Ti", "Ti", "Ti", "Ti", "N", "N", "N", "N", "N", "N", "N", "N", "N", "N", "N", "N"], "positions_angstrom": [[-11.588, 1.864, 5.502], [-8.69, 1.864, 5.502], [-5.793, 1.864, 5.502], [-2.896, 1.864, 5.502], [-8.69, -5.593, 5.502], [-5.793, -3.385, 5.5], [-8.69, 4.072, 5.5], [-5.793, 4.072, 5.5], [-11.588, -3.385, 5.5], [-8.69, -3.385, 5.5], [-5.793, -0.344, 5.502], [-2.896, -0.344, 5.502], [-5.793, 7.113, 5.502], [-11.588, -0.344, 5.502], [-8.69, -0.344, 5.502], [-4.345, -1.865, 6.213], [-7.242, 5.592, 6.213], [-13.037, -1.865, 6.213], [-10.14, -1.865, 6.213], [-7.242, -1.865, 6.213], [-10.139, 3.374, 6.113], [-7.242, 3.374, 6.113], [-4.345, 3.374, 6.113], [-10.139, -4.083, 6.113], [-7.242, -4.083, 6.113], [-10.139, 0.354, 6.113], [-7.242, 0.354, 6.113], [-4.345, 0.354, 6.113], [-1.447, 0.354, 6.113], [-13.036, 0.354, 6.113], [-10.14, 1.864, 7.865], [-7.243, 1.864, 7.865], [-4.346, 1.864, 7.865], [-10.14, -5.593, 7.865], [-7.243, -5.593, 7.865], [-4.346, -3.378, 7.872], [-7.243, 4.079, 7.872], [-4.346, 4.079, 7.872], [-10.14, -3.378, 7.872], [-7.243, -3.378, 7.872], [-4.346, -0.35, 7.872], [-1.448, -0.35, 7.872], [-13.037, -0.35, 7.872], [-10.14, -0.35, 7.872], [-7.243, -0.35, 7.872], [-5.794, -1.864, 8.704], [-2.897, -1.864, 8.704], [-5.794, 5.593, 8.704], [-11.589, -1.864, 8.704], [-8.692, -1.864, 8.704], [-5.794, -4.087, 8.704], [-8.692, 3.37, 8.704], [-5.794, 3.37, 8.704], [-2.897, 3.37, 8.704], [-8.692, -4.087, 8.704], [-11.589, 0.358, 8.704], [-8.692, 0.358, 8.704], [-5.794, 0.358, 8.704], [-2.897, 0.358, 8.704], [-8.692, -7.098, 8.704], [-11.592, 1.858, 10.407], [-8.686, 1.859, 10.396], [-5.797, 1.864, 10.396], [-2.89, 1.866, 10.405], [-8.689, -5.595, 10.404], [-5.803, -3.373, 10.379], [-8.685, 4.089, 10.375], [-5.798, 4.09, 10.383], [-11.586, -3.367, 10.39], [-8.687, -3.373, 10.387], [-5.799, -0.362, 10.376], [-2.888, -0.357, 10.378], [-5.798, 7.1, 10.388], [-11.592, -0.362, 10.391], [-8.685, -0.364, 10.383], [-4.345, -1.867, 11.182], [-7.242, 5.593, 11.234], [-13.048, -1.867, 11.227], [-10.128, -1.868, 11.226], [-7.24, -1.871, 11.235], [-10.138, 3.379, 11.184], [-7.242, 3.384, 11.216], [-4.353, 3.39, 11.206], [-10.128, -4.074, 11.224], [-7.247, -4.08, 11.233], [-10.132, 0.335, 11.205], [-7.242, 0.34, 11.216], [-4.346, 0.349, 11.185], [-1.445, 0.348, 11.231], [-13.05, 0.345, 11.226], [-10.114, 1.873, 12.848], [-7.236, 1.858, 12.893], [-4.362, 1.85, 12.85], [-10.14, -5.581, 12.911], [-7.24, -5.614, 12.911], [-4.344, -3.405, 12.854], [-7.258, 4.096, 12.916], [-4.373, 4.068, 12.925], [-10.106, -3.349, 12.926], [-7.224, -3.368, 12.946], [-4.339, -0.327, 12.857], [-1.471, -0.37, 12.94], [-13.068, -0.382, 12.932], [-10.109, -0.347, 12.923], [-7.221, -0.378, 12.921], [-5.705, -1.87, 13.675], [-2.98, -1.874, 13.667], [-5.835, 5.561, 13.843], [-11.587, -1.867, 13.583], [-8.651, -1.841, 13.856], [-5.784, -4.137, 13.649], [-8.698, 3.368, 13.599], [-5.813, 3.327, 13.654], [-2.889, 3.393, 13.655], [-8.683, -4.069, 13.71], [-11.592, 0.324, 13.648], [-8.67, 0.388, 13.653], [-5.78, 0.348, 13.601], [-2.904, 0.401, 13.673], [-8.707, -7.127, 13.711], [-21.056, -1.563, 16.097], [-18.726, 0.184, 15.596], [-16.591, 2.056, 15.792], [-23.104, -3.585, 16.185], [-18.978, -4.0, 15.63], [-16.633, -2.259, 16.085], [-14.599, -0.22, 16.184], [-21.12, -5.869, 15.933], [-22.868, 1.029, 15.982], [-20.618, 2.606, 15.948], [-18.376, 4.476, 15.922], [-25.108, -0.805, 15.928], [-20.805, 0.563, 16.099], [-18.587, 2.366, 16.121], [-16.396, 4.13, 16.222], [-23.036, -1.347, 16.005], [-18.841, -1.901, 15.553], [-16.65, -0.034, 16.173], [-14.516, 1.828, 16.218], [-21.042, -3.764, 16.174], [-16.89, -4.375, 16.103], [-14.658, -2.454, 15.99], [-12.606, -0.499, 16.224], [-19.108, -6.175, 16.121], [-22.99, -1.266, 18.183], [-20.768, 0.569, 18.183], [-18.595, 2.389, 18.175], [-16.454, 4.292, 18.197], [-20.97, -3.766, 18.195], [-18.846, -1.902, 18.288], [-16.726, -0.027, 18.185], [-14.512, 1.828, 18.25], [-19.092, -6.196, 18.185], [-16.922, -4.373, 18.183], [-14.707, -2.54, 18.184], [-12.55, -0.656, 18.201], [-20.896, -1.596, 18.164], [-18.738, 0.245, 18.163], [-16.56, 2.11, 18.205], [-23.068, -3.463, 18.227], [-18.954, -4.049, 18.152], [-16.796, -2.209, 18.156], [-14.626, -0.344, 18.227], [-21.133, -5.914, 18.184], [-22.838, 0.898, 18.139], [-20.644, 2.75, 18.132], [-18.473, 4.606, 18.132], [-25.012, -0.959, 18.137], [-20.898, -1.593, 20.311], [-18.725, 0.271, 20.311], [-16.552, 2.136, 20.311], [-23.071, -3.457, 20.311], [-18.966, -4.079, 20.311], [-16.793, -2.214, 20.311], [-14.62, -0.35, 20.311], [-21.139, -5.943, 20.311], [-22.829, 0.893, 20.311], [-20.656, 2.757, 20.311], [-18.484, 4.621, 20.311], [-25.002, -0.972, 20.311], [-20.777, 0.582, 20.311], [-18.604, 2.446, 20.311], [-16.431, 4.31, 20.311], [-22.95, -1.282, 20.311], [-18.846, -1.904, 20.311], [-16.673, -0.04, 20.311], [-14.5, 1.825, 20.311], [-21.018, -3.768, 20.311], [-16.914, -4.389, 20.311], [-14.741, -2.525, 20.311], [-12.568, -0.661, 20.311], [-19.087, -6.254, 20.311], [-22.95, -1.282, 22.423], [-20.777, 0.582, 22.423], [-18.604, 2.446, 22.423], [-16.431, 4.31, 22.423], [-21.018, -3.768, 22.423], [-18.846, -1.904, 22.423], [-16.673, -0.04, 22.423], [-14.5, 1.825, 22.423], [-19.087, -6.254, 22.423], [-16.914, -4.389, 22.423], [-14.741, -2.525, 22.423], [-12.568, -0.661, 22.423], [-20.898, -1.593, 22.423], [-18.725, 0.271, 22.423], [-16.552, 2.136, 22.423], [-23.071, -3.457, 22.423], [-18.966, -4.079, 22.423], [-16.793, -2.214, 22.423], [-14.62, -0.35, 22.423], [-21.139, -5.943, 22.423], [-22.829, 0.893, 22.423], [-20.656, 2.757, 22.423], [-18.484, 4.621, 22.423], [-25.002, -0.972, 22.423]]}, "structure_relaxed_by_DFT": {"cell_angstrom": [[-5.794, 7.457, 0.0], [-8.692, -7.457, 0.0], [0.0, 0.0, 27.923]], "elements": ["Re", "Re", "Re", "Re", "Re", "B", "B", "B", "B", "B", "B", "B", "B", "B", "B", "Re", "Re", "Re", "Re", "Re", "B", "B", "B", "B", "B", "B", "B", "B", "B", "B", "Re", "Re", "Re", "Re", "Re", "B", "B", "B", "B", "B", "B", "B", "B", "B", "B", "Re", "Re", "Re", "Re", "Re", "B", "B", "B", "B", "B", "B", "B", "B", "B", "B", "Re", "Re", "Re", "Re", "Re", "B", "B", "B", "B", "B", "B", "B", "B", "B", "B", "Re", "Re", "Re", "Re", "Re", "B", "B", "B", "B", "B", "B", "B", "B", "B", "B", "Re", "Re", "Re", "Re", "Re", "B", "B", "B", "B", "B", "B", "B", "B", "B", "B", "Re", "Re", "Re", "Re", "Re", "B", "B", "B", "B", "B", "B", "B", "B", "B", "B", "Ti", "Ti", "Ti", "Ti", "Ti", "Ti", "Ti", "Ti", "Ti", "Ti", "Ti", "Ti", "N", "N", "N", "N", "N", "N", "N", "N", "N", "N", "N", "N", "Ti", "Ti", "Ti", "Ti", "Ti", "Ti", "Ti", "Ti", "Ti", "Ti", "Ti", "Ti", "N", "N", "N", "N", "N", "N", "N", "N", "N", "N", "N", "N", "Ti", "Ti", "Ti", "Ti", "Ti", "Ti", "Ti", "Ti", "Ti", "Ti", "Ti", "Ti", "N", "N", "N", "N", "N", "N", "N", "N", "N", "N", "N", "N", "Ti", "Ti", "Ti", "Ti", "Ti", "Ti", "Ti", "Ti", "Ti", "Ti", "Ti", "Ti", "N", "N", "N", "N", "N", "N", "N", "N", "N", "N", "N", "N"], "positions_angstrom": [[-11.588, 1.864, 5.502], [-8.69, 1.864, 5.502], [-5.793, 1.864, 5.502], [-2.896, 1.864, 5.502], [-8.69, -5.593, 5.502], [-5.793, -3.385, 5.5], [-8.69, 4.072, 5.5], [-5.793, 4.072, 5.5], [-11.588, -3.385, 5.5], [-8.69, -3.385, 5.5], [-5.793, -0.344, 5.502], [-2.896, -0.344, 5.502], [-5.793, 7.113, 5.502], [-11.588, -0.344, 5.502], [-8.69, -0.344, 5.502], [-4.345, -1.865, 6.213], [-7.242, 5.592, 6.213], [-13.037, -1.865, 6.213], [-10.14, -1.865, 6.213], [-7.242, -1.865, 6.213], [-10.139, 3.374, 6.113], [-7.242, 3.374, 6.113], [-4.345, 3.374, 6.113], [-10.139, -4.083, 6.113], [-7.242, -4.083, 6.113], [-10.139, 0.354, 6.113], [-7.242, 0.354, 6.113], [-4.345, 0.354, 6.113], [-1.447, 0.354, 6.113], [-13.036, 0.354, 6.113], [-10.14, 1.864, 7.865], [-7.243, 1.864, 7.865], [-4.346, 1.864, 7.865], [-10.14, -5.593, 7.865], [-7.243, -5.593, 7.865], [-4.346, -3.378, 7.872], [-7.243, 4.079, 7.872], [-4.346, 4.079, 7.872], [-10.14, -3.378, 7.872], [-7.243, -3.378, 7.872], [-4.346, -0.35, 7.872], [-1.448, -0.35, 7.872], [-13.037, -0.35, 7.872], [-10.14, -0.35, 7.872], [-7.243, -0.35, 7.872], [-5.794, -1.864, 8.704], [-2.897, -1.864, 8.704], [-5.794, 5.593, 8.704], [-11.589, -1.864, 8.704], [-8.692, -1.864, 8.704], [-5.794, -4.087, 8.704], [-8.692, 3.37, 8.704], [-5.794, 3.37, 8.704], [-2.897, 3.37, 8.704], [-8.692, -4.087, 8.704], [-11.589, 0.358, 8.704], [-8.692, 0.358, 8.704], [-5.794, 0.358, 8.704], [-2.897, 0.358, 8.704], [-8.692, -7.098, 8.704], [-11.594, 1.859, 10.413], [-8.688, 1.862, 10.415], [-5.799, 1.864, 10.416], [-2.894, 1.867, 10.414], [-8.693, -5.594, 10.415], [-5.806, -3.374, 10.378], [-8.688, 4.086, 10.377], [-5.804, 4.088, 10.389], [-11.587, -3.367, 10.388], [-8.684, -3.37, 10.387], [-5.799, -0.359, 10.377], [-2.888, -0.356, 10.379], [-5.804, 7.096, 10.387], [-11.594, -0.364, 10.388], [-8.683, -0.363, 10.388], [-4.347, -1.866, 11.166], [-7.252, 5.595, 11.258], [-13.052, -1.868, 11.222], [-10.128, -1.864, 11.221], [-7.236, -1.869, 11.258], [-10.143, 3.368, 11.182], [-7.244, 3.382, 11.23], [-4.353, 3.381, 11.218], [-10.132, -4.073, 11.221], [-7.248, -4.084, 11.241], [-10.135, 0.344, 11.214], [-7.244, 0.343, 11.229], [-4.346, 0.357, 11.186], [-1.445, 0.352, 11.242], [-13.048, 0.342, 11.22], [-10.133, 1.878, 12.856], [-7.247, 1.859, 12.9], [-4.357, 1.844, 12.858], [-10.141, -5.575, 12.904], [-7.246, -5.615, 12.903], [-4.368, -3.387, 12.849], [-7.255, 4.087, 12.955], [-4.371, 4.065, 12.948], [-10.115, -3.348, 12.917], [-7.23, -3.376, 12.959], [-4.329, -0.347, 12.856], [-1.466, -0.356, 12.959], [-13.07, -0.387, 12.916], [-10.12, -0.342, 12.944], [-7.233, -0.368, 12.953], [-5.731, -1.865, 13.615], [-2.964, -1.873, 13.613], [-5.824, 5.58, 13.785], [-11.591, -1.866, 13.578], [-8.669, -1.857, 13.787], [-5.785, -4.128, 13.672], [-8.73, 3.388, 13.586], [-5.808, 3.33, 13.635], [-2.885, 3.408, 13.627], [-8.694, -4.072, 13.724], [-11.606, 0.316, 13.618], [-8.681, 0.392, 13.622], [-5.763, 0.336, 13.591], [-2.912, 0.393, 13.675], [-8.694, -7.12, 13.724], [-21.009, -1.527, 16.037], [-18.707, 0.172, 15.603], [-16.58, 2.048, 15.709], [-23.108, -3.549, 16.099], [-18.963, -3.913, 15.589], [-16.666, -2.224, 16.032], [-14.568, -0.201, 16.102], [-21.094, -5.798, 15.72], [-22.86, 1.059, 15.856], [-20.61, 2.645, 15.865], [-18.393, 4.526, 15.853], [-25.082, -0.836, 15.869], [-20.818, 0.576, 16.073], [-18.581, 2.428, 16.062], [-16.388, 4.175, 16.177], [-23.009, -1.354, 15.961], [-18.847, -1.875, 15.822], [-16.627, 0.003, 16.151], [-14.492, 1.852, 16.143], [-21.048, -3.758, 16.149], [-16.86, -4.332, 16.066], [-14.667, -2.397, 15.962], [-12.597, -0.471, 16.179], [-19.096, -6.19, 16.055], [-22.989, -1.225, 18.09], [-20.772, 0.631, 18.106], [-18.595, 2.402, 18.094], [-16.46, 4.29, 18.112], [-20.975, -3.783, 18.126], [-18.84, -1.88, 18.101], [-16.702, 0.021, 18.125], [-14.492, 1.85, 18.149], [-19.085, -6.159, 18.096], [-16.908, -4.388, 18.105], [-14.69, -2.536, 18.087], [-12.53, -0.593, 18.113], [-20.902, -1.568, 18.103], [-18.732, 0.27, 18.076], [-16.549, 2.136, 18.137], [-23.068, -3.431, 18.155], [-18.946, -4.031, 18.08], [-16.777, -2.192, 18.102], [-14.611, -0.328, 18.156], [-21.129, -5.896, 18.138], [-22.836, 0.911, 18.074], [-20.639, 2.788, 18.078], [-18.472, 4.638, 18.061], [-25.003, -0.941, 18.064], [-20.893, -1.57, 20.237], [-18.72, 0.294, 20.237], [-16.547, 2.158, 20.237], [-23.066, -3.434, 20.237], [-18.961, -4.056, 20.237], [-16.788, -2.191, 20.237], [-14.615, -0.327, 20.237], [-21.134, -5.92, 20.237], [-22.824, 0.916, 20.237], [-20.651, 2.78, 20.237], [-18.478, 4.644, 20.237], [-24.997, -0.949, 20.237], [-20.772, 0.605, 20.237], [-18.599, 2.469, 20.237], [-16.426, 4.333, 20.237], [-22.945, -1.259, 20.237], [-18.84, -1.881, 20.237], [-16.668, -0.016, 20.237], [-14.495, 1.848, 20.237], [-21.013, -3.745, 20.237], [-16.909, -4.366, 20.237], [-14.736, -2.502, 20.237], [-12.563, -0.638, 20.237], [-19.082, -6.231, 20.237], [-22.945, -1.259, 22.349], [-20.772, 0.605, 22.349], [-18.599, 2.469, 22.349], [-16.426, 4.333, 22.349], [-21.013, -3.745, 22.349], [-18.84, -1.881, 22.349], [-16.668, -0.016, 22.349], [-14.495, 1.848, 22.349], [-19.082, -6.231, 22.349], [-16.909, -4.366, 22.349], [-14.736, -2.502, 22.349], [-12.563, -0.638, 22.349], [-20.893, -1.57, 22.349], [-18.72, 0.294, 22.349], [-16.547, 2.158, 22.349], [-23.066, -3.434, 22.349], [-18.961, -4.056, 22.349], [-16.788, -2.191, 22.349], [-14.615, -0.327, 22.349], [-21.134, -5.92, 22.349], [-22.824, 0.916, 22.349], [-20.651, 2.78, 22.349], [-18.478, 4.644, 22.349], [-24.997, -0.949, 22.349]]}, "run_times": ["search of a film's placings with PET-MAD (216 atoms): 140 s on 16 vCPUs (Intel Xeon).", "r²SCAN+rVV10 relaxation of a slab, 5 runs (96 to 216 atoms): 51 to 637 s each on 16 vCPUs (AMD EPYC, Intel Xeon)."]}